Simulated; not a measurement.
{"formula": "Hf6Sn2As", "space_group": "P-62m", "property": "electric field gradients and quadrupole couplings", "method": {"name": "r²SCAN", "program": "dft", "known_error": "In our tests on 74 crystals, 83 quadrupole couplings of various elements lay typically 10% from the measured ones, and within 25% four times in five, though small ones can be far off."}, "notes": ["The gradients are for atoms at rest. Vzz is the tensor's principal value of largest size. A coupling is the size of eQVzz/h, for the isotope's tabulated quadrupole moment Q (Stone, IAEA, INDC(NDS)-0833, 2021). A site's number counts its element's sites in the structure's order.", "Spin–orbit coupling is left out, which can move the gradients at and beside Hf and Sn. In our tests it moved some heavy elements' by next to nothing, and Bi's in Bi₂Se₃ by over half."], "caution": "Some of these results are doubtful; see the notes after them.", "structure": {"cell": {"a": 7.559, "c": 3.813}, "sites": [["Hf", "3f", 0.2489, 0, 0], ["Hf", "3g", 0.6059, 0, 0.5], ["Sn", "2c", "1/3", "2/3", 0], ["As", "1b", 0, 0, 0.5]], "relaxed_in": "r²SCAN", "starting_structure": "a calculated one from the Alexandria database"}, "values": {"sites": {"Hf1": {"Vzz_1e21_V_per_m2": 7.43, "asymmetry": 0.8, "isotope": "177Hf", "quadrupole_coupling_size_MHz": 606, "highest_NQR_line_MHz": 121}, "Hf2": {"Vzz_1e21_V_per_m2": 9.0, "asymmetry": 0.61, "isotope": "177Hf", "quadrupole_coupling_size_MHz": 734, "highest_NQR_line_MHz": 151}, "Sn": {"Vzz_1e21_V_per_m2": 8.1, "asymmetry": 0.0}, "As": {"Vzz_1e21_V_per_m2": -6.46, "asymmetry": 0.0, "Vzz_axis": "along c", "isotope": "75As", "quadrupole_coupling_size_MHz": 48.6, "highest_NQR_line_MHz": 24.3}}}, "ground_state": {"method": "r²SCAN", "program": "dft", "energy_above_hull_meV_per_atom": 0, "magnetic_order": "none"}, "notes_on_the_results": {"notes": ["By Löwdin's projections, As's p orbital along the axis of Vzz holds 1.25 electrons, and the two across it 1.24 each on average. These counts move charge from anions to cations, so they compare only between sites with like neighbours, and to about 0.03 electron. In our tests an imbalance of under 0.2 electron followed the gradient poorly.", "At Hf1, Hf2 and Sn, a coarser mesh of k-points may change the gradient by up to a quarter, or by 0.04 × 10²¹ V/m² where it is small.", "Where the asymmetry is near 1, Vzz's sign and axis say little."]}, "run_times": {"this_property": ["r²SCAN single point with electric field gradients (9 atoms, 2,541 k-points): 23 s on 16 vCPUs (AMD EPYC).", "r²SCAN single point with electric field gradients (9 atoms, 1,377 k-points): 90 s on 4 vCPUs (AMD EPYC).", "r²SCAN single point (9 atoms, 637 k-points): 56 s on 4 vCPUs (AMD EPYC).", "Together these used 16 vCPU-minutes."]}}